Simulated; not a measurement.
{"formula": "RbMnICl2", "space_group": "P2_1/m", "property": "electric field gradients and quadrupole couplings", "method": {"name": "r²SCAN+U+rVV10 (U = 1.7 eV on Mn)", "program": "dft", "known_error": "In our tests on 74 crystals, none a known magnet or with a U, 83 quadrupole couplings lay typically 10% from the measured ones, but small ones can be far off, and in four salts with nearly degenerate d orbitals Fe's Mössbauer splittings were mostly 1.6 to 3 times too large."}, "notes": ["The gradients are for atoms at rest. Vzz is the tensor's principal value of largest size. A coupling is the size of eQVzz/h, for the isotope's tabulated quadrupole moment Q (Stone, IAEA, INDC(NDS)-0833, 2021). A site's number counts its element's sites in the structure's order.", "Spin–orbit coupling is left out, which can move the gradients at and beside I. In our tests it moved some heavy elements' by next to nothing, and Bi's in Bi₂Se₃ by over half.", "The gradients are those of the magnetic state, whose order, uneven filling of the orbitals or slight distortion can give a site a gradient or an asymmetry that the structure's symmetry forbids. Where it makes a site's atoms differ, the largest is given. An NQR line leaves out the hyperfine field of that order, which would split it.", "The remaining notes are on the crystal's structure and ground state.", "In our tests on five chlorides and bromides, the gap in r²SCAN with a U was up to 1.5 eV too narrow.", "With spin–orbit coupling a gap in r²SCAN+U+rVV10 is usually too narrow, so it needn't be nearer the real one than the gap without.", "r²SCAN+U+rVV10 can choose the wrong magnetic order, or give one to a crystal that really has none."], "caution": "The crystal's structure or ground state is in some doubt; see the notes after the results.", "values": {"sites": {"Rb": {"Vzz_1e21_V_per_m2": 2.17, "asymmetry": 0.56, "isotope": "87Rb", "quadrupole_coupling_size_MHz": 7.0, "highest_NQR_line_MHz": 3.68}, "Mn": {"Vzz_1e21_V_per_m2": -5.33, "asymmetry": 0.76, "isotope": "55Mn", "quadrupole_coupling_size_MHz": 42.5, "highest_NQR_line_MHz": 11.7}, "I": {"Vzz_1e21_V_per_m2": 22.6, "asymmetry": 0.39, "isotope": "127I", "quadrupole_coupling_size_MHz": 377, "highest_NQR_line_MHz": 110}, "Cl1": {"Vzz_1e21_V_per_m2": -6.56, "asymmetry": 0.33, "Vzz_axis": "at 89° to its shortest bond (to Mn)", "isotope": "35Cl", "quadrupole_coupling_size_MHz": 13.0, "highest_NQR_line_MHz": 6.6}, "Cl2": {"Vzz_1e21_V_per_m2": 7.61, "asymmetry": 0.1, "Vzz_axis": "towards a neighbouring Mn", "isotope": "35Cl", "quadrupole_coupling_size_MHz": 15.0, "highest_NQR_line_MHz": 7.53}}}, "structure": {"cell": {"a": 8.569, "b": 5.311, "c": 7.451, "beta": 93.36}, "sites": [["Rb", "2e", 0.1645, 0.25, 0.2742], ["Mn", "2e", 0.4489, 0.25, 0.813], ["I", "2e", 0.131, 0.25, 0.7684], ["Cl", "2e", 0.5321, 0.25, 0.1337], ["Cl", "2e", 0.6443, 0.25, 0.6094]], "relaxed_in": "r²SCAN+U+rVV10 (U = 1.7 eV on Mn)", "starting_structure": "a calculated one from the Alexandria database"}, "ground_state": {"method": "r²SCAN+U+rVV10", "program": "dft", "energy_above_hull_meV_per_atom": 64, "magnetic_order": "antiferromagnetic"}, "notes_on_the_results": {"notes": ["By Löwdin's projections, Cl1's p orbital along the axis of Vzz holds 1.95 electrons, and the two across it 1.86 each on average; Cl2's p orbital along the axis of Vzz holds 1.82 electrons, and the two across it 1.94 each on average. These counts move charge from anions to cations, so they compare only between sites with like neighbours, and to about 0.03 electron. In our tests an imbalance of under 0.2 electron followed the gradient poorly.", "The remaining notes are on the crystal's structure and ground state.", "The crystal's relaxation moved far from the starting structure."]}, "run_times": {"this_property": ["r²SCAN+U+rVV10 single point with electric field gradients (20 atoms, 4×4×4 k-mesh, spin-polarised): 3.0 min on 16 vCPUs (Intel Xeon).", "r²SCAN+U+rVV10 single point (20 atoms, 4×4×4 k-mesh, spin-polarised): 3.9 min on 16 vCPUs (Intel Xeon).", "Together these used 1.8 vCPU-hours."]}}